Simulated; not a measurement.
{"formula": "PtBr2", "space_group": "R-3m", "property": "Bader charges", "method": {"name": "r²SCAN+rVV10, with Bader's analysis of the density", "program": "our DFT code", "known_error": "In our tests on over 100 crystals, our DFT code's and VASP's mean charges of an element differed by 0.01 e in the median, and by about 0.3 e at most, in perchlorates, where our DFT code's match a calculation with all the electrons."}, "notes": ["A Bader charge is not an oxidation state: in a salt it's usually smaller, and in an alloy it also counts how the atoms share the space.", "Our own script averages the atoms' charges, and gives any maximum of the density on a bond between two like atoms of a non-metal or metalloid to those atoms.", "The values leave out spin–orbit coupling.", "The remaining notes are on the crystal's structure and ground state.", "With spin–orbit coupling a gap in r²SCAN+rVV10 is usually too narrow, so it needn't be nearer the real one than the gap without."], "caution": "The crystal's structure or ground state is in some doubt; see the notes after the results.", "values": {"mean_charges_e": {"Pt": 0.36, "Br": -0.18}, "mean_basin_volumes_Å3": {"Pt": 21.0, "Br": 30.0}}, "structure": {"cell": {"a": 13.569, "c": 9.133}, "sites": [["Pt", "18h", 0.0858, 0.9142, 0.8408], ["Br", "18f", 0.2531, 0, 0], ["Br", "18h", 0.085, 0.915, 0.3131]], "relaxed_in": "r²SCAN+rVV10", "starting_structure": "a calculated one from the Materials Cloud three-dimensional crystals database, as copied in the data set Massive Atomic Diversity"}, "ground_state": {"method": "r²SCAN+rVV10", "program": "our DFT code", "energy_above_hull_meV_per_atom": 33, "magnetic_order": "none"}, "notes_on_the_results": {"notes": ["The remaining notes are on the crystal's structure and ground state.", "The crystal's relaxation moved far from the starting structure.", "In our tests on crystals of molecules, so narrow a gap in r²SCAN+rVV10 was typically 25 to 40% narrower than HSE06's."]}, "run_times": {"this_property": ["Our DFT code, r²SCAN+rVV10 single point with Bader charges (18 atoms, 100 k-points): 13 s on 16 vCPUs (AMD EPYC)."]}}